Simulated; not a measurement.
{"formula": "LiBa2ReN4", "space_group": "P2_1/m", "property": "point defect", "of": {"defect": "K on Ba's site", "site": ["Ba", "2e", 0.6912, 0.25, 0.4217]}, "method": {"name": "HSE06 supercell at one k-point, with the atoms held where r²SCAN left them after a search in PBEsol, and corrected for its size", "program": "VASP 6.6.1, with our DFT code for the band gap and the permittivities, and pydefect 0.10.1 for the correction", "known_error": "Only two deep acceptors' levels were checked, which were 0.06 and 0.13 eV deeper than measured; it binds localised holes less deeply than our study in r²SCAN, by up to 2 eV in the widest gaps."}, "notes": ["Only the nearest neighbours are listed, so longer bonds may be left out.", "The remaining notes are on the crystal's structure and ground state.", "The gap in r²SCAN is typically 20 to 30% too narrow, by our tests."], "caution": "Some of these results are doubtful; see the notes after them.", "structure": {"cell": {"a": 6.54, "b": 6.002, "c": 7.485, "beta": 109.71}, "sites": [["Li", "2e", 0.15, 0.25, 0.3644], ["Ba", "2e", 0.6912, 0.25, 0.4217], ["Ba", "2e", 0.7647, 0.25, 0.946], ["Re", "2e", 0.2073, 0.25, 0.7861], ["N", "2e", 0.3727, 0.25, 0.0337], ["N", "2e", 0.3793, 0.25, 0.6343], ["N", "4f", 0.032, 0.0077, 0.7347]], "relaxed_in": "r²SCAN", "starting_structure": "a calculated one from the Materials Project"}, "values": {"host_band_gap_eV": 2.82, "stable_charges": [0, -1], "further_charges_may_be_stable": true, "transition_levels": [{"charges": "0/-1", "above_valence_band_eV": 0.48, "below_conduction_band_eV": 2.34}]}, "ground_state": {"method": "r²SCAN", "program": "our DFT code", "energy_above_hull_meV_per_atom": 0, "magnetic_order": "none"}, "notes_on_the_results": {"notes": ["Charges from +1 to −1 were calculated, in a supercell of 64 atoms whose images lie 10.1 Å apart. There, at one mean-value k-point, away from Γ, VASP relaxed ten defect structures with PBEsol, and then, with r²SCAN, the best at each charge that the defect held. A relaxation stops, often at its first step in the second functional, once it is predicted to gain under 4 meV more in the first or 8 meV in the second, and that gain is counted. One that runs out of steps may have up to 50 meV left. The size correction (after Kumagai and Oba) uses a static permittivity of 12.5 to 14.1 by axis. Of two sites it is on the one that is lowest at a charge of −1, by 0.29 eV in PBEsol. Its other charges were started only there, and on another site its levels may differ.", "VASP then ran HSE06 on two of the defect's structures and on the perfect cell, with the atoms held. Those are the states that were stable in r²SCAN or might become so, and the hybrid hasn't tested any other charge. The valence-band top is the perfect cell's highest level, moved by r²SCAN's step from its k-point to the true top, and the gap of 2.8 eV is HSE06's by our DFT code. These values leave out spin–orbit coupling, which hardly changes the ground state's gap.", "As the Fermi level rises through the gap, the defect's charge goes from 0 to −1. (0/−1) lies 0.48 eV above the valence-band top and 2.34 eV below the conduction-band bottom. No positive state was found to be stable in the gap (but no starting structure put a second hole into the first one's distortion).", "Counting from the valence-band top, the study from r²SCAN's energies, in the same gap, has (0/−1) at 0.67 eV. That study's energy at a charge of 0 isn't plain r²SCAN's, whose self-interaction tends to spread a carrier. The trapped hole's energy is taken from its orbital, as calculated in the same structure without that carrier.", "At a charge of −1, it has 8 N at 2.98 to 3.12 Å, 4 Li at 3.09 to 3.37 Å and 3 Re at 3.57 to 3.62 Å, where Ba had 8 N at 2.91 to 3.04 Å, 4 Li at 3.17 to 3.42 Å and 3 Re at 3.55 Å. At a charge of 0, with one unpaired electron and 64% of the atoms' spin on two N and one Re, it has 8 N at 2.94 to 3.16 Å, 4 Li at 3.13 to 3.40 Å and 2 Re at 3.57 Å, where Ba had 8 N at 2.91 to 3.04 Å, 4 Li at 3.17 to 3.42 Å and 2 Re at 3.54 Å.", "At a charge of 0, HSE06 leaves a force of 0.9 eV/Å, net of any in the perfect cell, on an atom, so that state might gain up to some tenths of an eV by relaxing. At a charge of 0 a carrier has a wide orbital, which in so small a cell gains up to 0.12 eV too much by exchange with itself, so it may be bound that much less. With self-interaction taken out, the study in r²SCAN traps a hole 0.67 eV from the valence-band top, at a charge of 0. Methods can differ by half an eV or more on such a carrier, even on one structure.", "HSE06 often makes so wide a gap too narrow, by a few tenths of an eV or, in the widest, by over 2 eV, so levels may lie further from one edge or both than is given, and one just inside the true gap may be missed."]}, "run_times": {"this_property": ["Our DFT code, r²SCAN single point (16 atoms, 36 k-points): 10 s on 4 vCPUs (AMD EPYC).", "Our DFT code, HSE06 single point with band energies (16 atoms, 36 k-points, bands at 2 k-points): 1.7 min on 16 vCPUs (AMD EPYC).", "Our DFT code, r²SCAN single point with band energies (16 atoms, 80 k-points, bands at 4 k-points): 13 s on 4 vCPUs (AMD EPYC).", "Our DFT code, r²SCAN DFPT Γ-point phonons, permittivity and Born charges with their ground state (16 atoms, 60 k-points, further k-points of its own for the field's response): 42 s on 16 vCPUs (AMD EPYC).", "pydefect, finite-size charge corrections, 18 runs: 2 to 3 s each on 4 vCPUs (Intel Xeon), summing to 37 s.", "Its runs, timed or not, include those on the perfect crystal, and the semilocal search for the defect's structures."]}}